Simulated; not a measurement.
{"formula": "C12H8Cl2FeN4", "space_group": "P2_1/c", "property": "altermagnetism and spin splitting", "method": {"name": "r²SCAN+rVV10", "program": "dft", "known_error": "Its classing of a given order agreed with a second analysis for all 137 antiferromagnets in our tests, so it is as sure as the calculated order and structure."}, "notes": ["The remaining notes are on the crystal's structure and ground state.", "Without a U, the gap in r²SCAN+rVV10 of a compound with moments on an open d shell can be several times too narrow.", "r²SCAN+rVV10 can choose the wrong magnetic order, or give one to a crystal that really has none."], "values": {"is_altermagnet": false, "largest_spin_moment_within_a_sphere_μB": 3.47, "best_other_order_less_best_altermagnet_meV_per_magnetic_atom": -13}, "structure": {"cell": {"a": 3.539, "b": 13.544, "c": 13.088, "beta": 101.47}, "sites": [["Fe", "2a", 0, 0, 0], ["C", "4e", 0.0255, 0.161, 0.3641], ["C", "4e", 0.0917, 0.2225, 0.0061], ["C", "4e", 0.1283, 0.1814, 0.4709], ["C", "4e", 0.1086, 0.7391, 0.2014], ["C", "4e", 0.1289, 0.6669, 0.6611], ["C", "4e", 0.2807, 0.1085, 0.5459], ["N", "4e", 0.0291, 0.6476, 0.5583], ["N", "4e", 0.4154, 0.0525, 0.6095], ["H", "4e", 0.0504, 0.0871, 0.3348], ["H", "4e", 0.17, 0.2048, 0.0883], ["H", "4e", 0.1983, 0.7268, 0.2844], ["H", "4e", 0.2274, 0.6046, 0.7112], ["Cl", "4e", 0.3976, 0.5428, 0.3737]], "relaxed_in": "r²SCAN+rVV10", "starting_structure": "a measured one from the Crystallography Open Database"}, "ground_state": {"method": "r²SCAN+rVV10", "program": "dft", "energy_above_hull_meV_per_atom": 283, "magnetic_order": "antiferromagnetic"}, "notes_on_the_results": {"notes": ["In the calculated order, spins are opposed in all of the Fe–Fe pairs at 3.54 Å. The real crystal's pattern can be another.", "It isn't an altermagnet, since a translation takes one spin's atoms to the other's, which makes the two spins' bands the same at every k-point. Of the orders that were searched, the best altermagnet lies 13 meV per Fe higher. That compares the best order of each sort on the structure and k-points of the search's rougher runs, and so leaves out what each gains by relaxing.", "The remaining notes are on the crystal's structure and ground state.", "Its volume ends 6% smaller than in the measured structure from which it began. The calculation leaves out thermal and zero-point expansion.", "An atom of Fe has a shortest bond of 2.14 Å, against 2.28 in the starting structure."]}}